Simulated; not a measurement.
{"formula": "Ca2Pt5P2", "space_group": "P4/mmm", "property": "Bader charges", "method": {"name": "r²SCAN, with Bader's analysis of the density", "program": "our DFT code", "known_error": "In our tests on over 100 crystals, our DFT code's and VASP's mean charges of an element differed by 0.01 e in the median, and by about 0.3 e at most, in perchlorates, where our DFT code's match a calculation with all the electrons."}, "notes": ["Sites are numbered by element in the order of the structure's list, and are given only where an element's atoms differ by 0.05 e or more.", "A Bader charge is not an oxidation state: in a salt it's usually smaller, and in an alloy it also counts how the atoms share the space.", "Our own script averages the atoms' charges, and gives any maximum of the density on a bond between two like atoms of a non-metal or metalloid to those atoms.", "Electrons between the atoms, as in an electride, count as an atom's unless the density has a maximum there.", "The values leave out spin–orbit coupling."], "structure": {"cell": {"a": 4.14, "c": 8.719}, "sites": [["Ca", "1a", 0, 0, 0], ["Ca", "1b", 0, 0, 0.5], ["Pt", "1c", 0.5, 0.5, 0], ["Pt", "4i", 0, 0.5, 0.2383], ["P", "2h", 0.5, 0.5, 0.3729]], "relaxed_in": "r²SCAN", "starting_structure": "a calculated one from the Alexandria database"}, "values": {"mean_charges_e": {"Ca": 1.41, "Pt": -0.52, "P": -0.1}, "charges_of_unlike_sites_e": {"Ca1": 1.37, "Ca2": 1.45, "Pt1": -0.58, "Pt2": -0.51}, "mean_basin_volumes_Å3": {"Ca": 11.3, "Pt": 19.6, "P": 14.5}}, "ground_state": {"method": "r²SCAN", "program": "our DFT code", "energy_above_hull_meV_per_atom": 86, "magnetic_order": "none"}, "run_times": {"this_property": ["Our DFT code, r²SCAN single point with Bader charges (9 atoms, 576 k-points): 23 s on 4 vCPUs (AMD EPYC)."]}}